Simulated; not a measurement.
{"formula": "CaDyReH6", "space_group": "F-43m", "property": "electric field gradients and quadrupole couplings", "method": {"name": "r²SCAN", "program": "our DFT code", "known_error": "In our tests on 74 crystals, 83 quadrupole couplings of various elements lay typically 10% from the measured ones, and within 25% four times in five, though small ones can be far off."}, "notes": ["The gradients are for atoms at rest. Vzz is the tensor's principal value of largest size. A coupling is the size of eQVzz/h, for the isotope's tabulated quadrupole moment Q (Stone, IAEA, INDC(NDS)-0833, 2021).", "Spin–orbit coupling is left out, which can move the gradients at and beside Re. In our tests it moved some heavy elements' by next to nothing, and Bi's in Bi₂Se₃ by over half.", "Our tests had no ²H.", "Any hyperfine field from the 4f moments of Dy is left out.", "The remaining notes are on the crystal's structure and ground state.", "Dy is calculated as trivalent, with its 4f electrons held in the core, so their moment and levels are left out. Its PAW file is pslibrary's, regenerated with an added f projector that was set by agreement with VASP.", "The gap in r²SCAN is usually too narrow, but the 4f levels that are left out, above all Pr's and Tb's, can really lie inside a wide gap, and make the real one narrower still.", "With spin–orbit coupling a gap in r²SCAN is usually too narrow, so it needn't be nearer the real one than the gap without.", "The ground state's values with spin–orbit coupling are our DFT code's without it, plus the changes that VASP finds in r²SCAN, since our DFT code can't add it with our PAW files that hold 4f electrons in the core."], "caution": "The crystal's structure or ground state is in some doubt; see the notes after the results.", "values": {"sites": {"Ca": {"Vzz_1e21_V_per_m2": 0.0}, "Dy": {"Vzz_1e21_V_per_m2": 0.0}, "Re": {"Vzz_1e21_V_per_m2": 0.0}, "H": {"Vzz_1e21_V_per_m2": 0.89, "asymmetry": 0.02, "Vzz_axis": "along ⟨100⟩ (towards a neighbouring Re)", "isotope": "2H", "quadrupole_coupling_size_MHz": 0.062, "highest_NQR_line_MHz": 0.047}}}, "structure": {"cell": {"a": 7.152}, "sites": [["Ca", "4a", 0, 0, 0], ["Dy", "4b", 0.5, 0.5, 0.5], ["Re", "4c", 0.25, 0.25, 0.25], ["H", "24g", 0.0031, 0.25, 0.25]], "relaxed_in": "r²SCAN", "starting_structure": "a calculated one, made by putting other elements into a structure from the Materials Project or the Crystallography Open Database and relaxing it with the learned potential PET-OMat"}, "ground_state": {"method": "r²SCAN", "program": "our DFT code", "energy_above_hull_meV_per_atom": 0, "magnetic_order_without_4f_moments": "none"}, "notes_on_the_results": {"notes": ["Among the atoms of H, Vzz lies along 3 different directions.", "The remaining notes are on the crystal's structure and ground state.", "The ground state's band edges weren't searched for again with spin–orbit coupling, so its gap with that may be too wide."]}, "run_times": {"this_property": ["Our DFT code, r²SCAN single point with electric field gradients (9 atoms, 432 k-points): 8 s on 4 vCPUs (Intel Xeon)."]}}